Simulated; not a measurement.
{"formula": "Ca2AgRuO6", "space_group": "R3", "property": "band gap and magnetic moments under pressure", "method": {"name": "r²SCAN, from cells of slightly less and more volume with the shape and atoms relaxed, at 0 K", "program": "dft", "known_error": "In our tests of r²SCAN on nine mostly stiff crystals without moments, the gap's dE/d ln V was on average 1.0 eV from the measured one and its dE/dP 7 meV per GPa, though a soft crystal's error per GPa can be many times that, and those tests say nothing of a magnet's slopes."}, "notes": ["The remaining notes are on the crystal's structure and ground state.", "r²SCAN can choose the wrong magnetic order, or give one to a crystal that really has none."], "caution": "The crystal's structure or ground state is in some doubt; see the notes after the results.", "structure": {"cell": {"a": 5.604, "c": 13.826}, "sites": [["Ag", "3a", 0, 0, 0], ["Ca", "3a", 0, 0, 0.2308], ["Ca", "3a", 0, 0, 0.7328], ["Ru", "3a", 0, 0, 0.5077], ["O", "9b", 0.0356, 0.7497, 0.6], ["O", "9b", 0.0769, 0.3458, 0.1086]], "relaxed_in": "r²SCAN", "starting_structure": "a calculated one from the Alexandria database"}, "values": {"gap_slope_with_pressure_meV_per_GPa": 25.1, "gap_slope_with_log_volume_eV": -2.35, "least_direct_gap_slope_with_log_volume_eV": -2.58, "log_moment_slope_with_log_volume": -0.48, "hydrostatic_bulk_modulus_GPa": 93.6}, "ground_state": {"method": "r²SCAN", "program": "dft", "energy_above_hull_meV_per_atom": 80, "band_gap_eV": 0.22, "magnetic_order": "ferrimagnetic"}, "notes_on_the_results": {"notes": ["With 1% less and more volume (steps of 0.01 in ln V), and the shape and atoms relaxed, in the same magnetic order, the pressure changes by +0.97 and −0.90 GPa, which is a bulk modulus of 93.6 GPa. Each 1% of volume changes a by 0.15% and c by 0.70%.", "The r²SCAN gap changes by +23 meV when squeezed and by −23 meV when stretched, so dE/d ln V is −2.35 eV and dE/dP is 25.1 meV per GPa.", "The least direct gap changes by +26 meV when squeezed and by −26 meV when stretched, so its dE/d ln V is −2.58 eV and its dE/dP is 27.5 meV per GPa.", "The integral of the spin density's size, which is 0.29 μB per atom, changes by +0.43% when squeezed and by −0.53% when stretched, so d ln m/d ln V is −0.48. The net moment doesn't change.", "The remaining notes are on the crystal's structure and ground state.", "Without a U, the gap in r²SCAN of a compound with moments on an open d shell can be several times too narrow.", "The ground state leaves out spin–orbit coupling, which is strong on Ru, and can change or remove the moments, and with them the order and any gap."]}, "run_times": {"this_property": ["r²SCAN relaxation in a fixed cell, 5 runs (10 atoms, 7×7×7 k-mesh, spin-polarised): from 14 s (1 step) to 31 s (6 steps) on 16 vCPUs (AMD EPYC), summing to 1.9 min.", "r²SCAN single point with band energies, 3 runs (10 atoms, 7×7×7 k-mesh, bands at 179 k-points, spin-polarised): 21 to 22 s each on 16 vCPUs (AMD EPYC), summing to 64 s.", "Together these used 48 vCPU-minutes."]}}